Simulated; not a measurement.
{"material": "amorphous SiO₂/largely crystalline HfO₂ with an oxide layer of 75% Dy and 25% Ge", "family": "dipole layers between amorphous silica and largely crystalline hafnia", "design": {"dopant": "Ge", "codopant": "Dy", "share": 75}, "added_cations_1e14_per_cm2": {"Dy": 5.44, "Ge": 1.81}, "method": "Learned potentials made this structure. NEP89 quenched the two films, and PET-MAD relaxed them, and then, with every mass set to 25 u, melted the middle of the stack at 5000 K, held it at 3200 K for 4.5 ps, cooled it to 1400 K in 9 ps and then to 100 K, and relaxed it. r²SCAN in our DFT code at 500 eV (PAW, Γ point, dipole correction) then relaxed it for up to 12 steps, towards 0.12 eV/Å. Atoms tagged 0 stayed where the potentials put them, and those tagged 2 moved as one body. The undoped stacks' and crystalline oxides' values were calculated beforehand in our DFT code, with the same PAW files. A threshold shift is the vacuum step of a blank, which is the same stack with a layer of HfO₂, less this stack's. The learned potential is poor for open 4f shells, so it melted Y in place of Dy, and only the DFT relaxation tells the two apart. There Dy is trivalent, with its 4f electrons held in the core, so their levels are left out of the gap.", "check_against_measurements": "This method missed its check: for six elements, differences between mean shifts were 0.32 V off, where 0.25 was allowed and predicting no change gives 0.44. That supports a large change's direction, and not its size. The other quantities are unchecked. Measured with Dy alone, in other stacks: about −0.25 V from a 1 nm cap, of which an unknown share reached the interface (Van Elshocht et al., Journal of Vacuum Science and Technology B 27, 209, 2009). No measured shift was compared for Ge.", "limits": "There is no silicon channel, gate metal or fixed charge, and the layer was put at the interface by hand. The potentials have no explicit long-range electrostatics. PET-MAD's energies favour large dipoles more than r²SCAN's do, so it probably exaggerates differences between layers. The slab's free faces can set its gap. The melt's height is fixed by an assumed volume for each oxide, which the added thickness mostly repeats.", "note": "This is one small glass. Its step scatters from glass to glass by 0.6 to 1.2 V, depending on the layer, so only the mean of many is a prediction. A state's shares are as our DFT code divides it among the atoms, and another division would give other shares.", "caution": "Some of these results are doubtful; see the notes after them.", "zero_of_the_shifts": "The blank only adds HfO₂ to HfO₂, which should shift nothing, yet its vacuum step lies 0.26 ± 0.05 V from that of the stack with no layer, for an unknown cause. So the zero of these shifts is unsure by about that much, and those from the blank were mostly more negative than the measured ones.", "threshold_shift_of_all_cells_V": {"mean": -0.312, "standard_error": 0.073, "cells": 125, "mean_from_the_stack_with_no_layer": -0.043}, "r2SCAN": {"vacuum_step_hafnia_less_silica_eV": -1.062, "slab_gap_eV": 4.073, "highest_filled_state_shares": {"O": 0.95, "Si": 0.0, "Hf": 0.03, "Ge": 0.0, "Dy": 0.02}, "lowest_empty_state_shares": {"O": 0.39, "Si": 0.0, "Hf": 0.61, "Ge": 0.0, "Dy": 0.0}, "threshold_shift_V": -0.228, "largest_force_left_eV_per_angstrom": 0.296, "dopants": {"Dy": {"effective_coordination_number": 5.59, "oxygen_bond_angstrom": 2.273, "share_of_its_oxygens_on_Si": 0.54, "share_of_its_oxygens_on_Hf": 0.46}, "Ge": {"effective_coordination_number": 4.25, "oxygen_bond_angstrom": 1.805, "share_of_its_oxygens_on_Si": 0.38, "share_of_its_oxygens_on_Hf": 0.5}}, "Si_O_Si_bridges": 41, "oxygens_on_one_Si": 14, "O_O_bonds": 0}, "structure_from_the_learned_potentials": {"cell_angstrom": [10.5, 10.5, 29.0], "elements": "O O O Si O Si Si Si Si O O O Si O O Si O O Si O Si O O Si O Si O Si O Si O O O O O Si O O Si O Si O O O O O O Si O O O O O O O Si O Si Si Si Si O Si O O O O O Si O O O O Hf O Hf Hf O O O O O O O O O Hf Hf O O O Hf O Hf O O O O Hf O Hf O O O Hf O Hf Hf O O O O Hf Hf Hf O Hf Hf O Hf O O O Hf Hf Hf O O O Hf O Hf O O O O O O O O Hf O O O O O Ge Dy O O O O Ge Dy O O Dy O O O Dy Dy O O Dy", "tags": "101001111001011111000011000010001111110101010010000100011110101101010100221221221222211121211122222122112111212212211112111122121221112121111222111111111111111111111", "positions_angstrom": [[2.581, 5.177, 10.584], [8.64, 5.703, 7.604], [2.208, 9.829, 9.24], [5.654, 4.928, 6.794], [6.681, 10.021, 8.904], [5.972, 0.953, 9.205], [9.603, 3.995, 10.806], [3.076, 5.567, 12.117], [1.596, 4.795, 9.312], [6.353, 4.644, 8.241], [8.553, 8.902, 7.486], [9.234, 2.455, 11.026], [1.719, 0.686, 8.585], [5.938, 3.308, 14.938], [6.176, 5.767, 11.147], [9.425, 10.268, 11.577], [4.768, 0.746, 10.313], [0.304, 0.53, 11.835], [2.967, 1.622, 6.016], [2.766, 3.223, 5.705], [8.082, 9.222, 8.983], [2.188, 3.916, 8.074], [7.764, 7.738, 9.662], [1.376, 1.647, 11.44], [8.873, 7.211, 5.457], [7.969, 4.474, 8.451], [9.904, 9.843, 5.445], [2.728, 4.519, 6.659], [8.04, 0.577, 12.13], [0.227, 0.651, 5.986], [0.451, 7.987, 6.827], [4.494, 1.259, 5.523], [7.085, 3.064, 12.487], [9.147, 9.96, 9.991], [8.383, 4.664, 9.983], [2.585, 8.286, 9.488], [1.502, 1.695, 9.836], [6.226, 8.286, 11.677], [8.563, 2.838, 6.063], [2.813, 1.268, 12.096], [8.208, 5.837, 6.033], [6.97, 1.941, 10.002], [2.876, 1.287, 7.61], [5.038, 1.373, 13.065], [8.455, 3.114, 7.677], [5.592, 3.574, 5.929], [3.811, 3.348, 18.969], [9.53, 8.482, 6.273], [0.432, 0.506, 7.602], [6.58, 5.996, 5.986], [1.726, 0.815, 5.324], [1.498, 7.757, 10.569], [4.114, 5.325, 6.92], [0.811, 6.047, 8.613], [7.326, 1.817, 5.648], [7.137, 7.02, 10.995], [4.066, 9.542, 12.26], [4.289, 0.597, 11.884], [4.594, 8.198, 11.564], [1.43, 6.865, 7.361], [5.336, 3.231, 16.457], [1.761, 5.754, 6.21], [7.709, 2.085, 11.414], [0.362, 3.972, 9.86], [8.563, 4.352, 5.378], [3.997, 6.893, 12.303], [5.712, 1.647, 7.762], [4.114, 8.172, 10.032], [5.797, 2.002, 6.191], [8.303, 6.82, 12.105], [2.737, 7.598, 7.991], [9.898, 2.016, 5.682], [8.247, 3.017, 21.863], [9.72, 10.016, 23.247], [1.504, 3.179, 17.713], [9.722, 3.016, 23.247], [1.883, 8.266, 22.144], [2.002, 9.809, 18.071], [0.516, 4.764, 23.615], [2.996, 6.516, 21.86], [6.339, 2.6, 17.619], [5.717, 6.518, 21.666], [8.575, 1.267, 23.676], [3.324, 4.766, 23.674], [8.245, 6.519, 21.864], [3.998, 6.206, 18.844], [5.6, 2.916, 19.578], [5.835, 9.919, 19.58], [0.516, 8.267, 23.618], [9.699, 4.919, 19.337], [5.716, 10.016, 21.666], [6.187, 8.334, 16.266], [6.627, 10.01, 17.711], [0.423, 6.443, 19.468], [0.47, 3.015, 21.659], [5.764, 1.266, 23.623], [2.998, 3.016, 21.859], [8.576, 8.268, 23.676], [4.47, 3.015, 23.25], [4.554, 0.982, 19.438], [7.134, 1.267, 22.151], [3.323, 1.267, 23.673], [6.62, 7.063, 17.692], [4.486, 8.516, 19.531], [7.135, 4.767, 22.15], [10.4, 5.001, 14.689], [5.889, 6.618, 19.431], [0.548, 9.884, 19.514], [0.467, 10.015, 21.66], [8.538, 8.406, 15.728], [0.468, 6.517, 21.661], [8.577, 4.769, 23.675], [10.266, 8.695, 16.469], [7.132, 8.268, 22.153], [1.885, 4.764, 22.144], [1.356, 1.298, 19.872], [2.988, 4.792, 17.766], [3.085, 8.023, 18.226], [1.692, 4.785, 19.938], [4.467, 10.016, 23.25], [10.198, 8.09, 18.388], [6.538, 4.727, 19.947], [1.696, 6.468, 17.832], [10.212, 1.953, 16.034], [1.884, 1.267, 22.143], [9.721, 6.517, 23.247], [0.274, 0.102, 16.102], [5.765, 4.766, 23.62], [9.542, 2.471, 17.935], [4.468, 6.515, 23.25], [5.72, 3.015, 21.665], [7.945, 1.1, 18.014], [9.845, 4.752, 12.204], [7.001, 8.26, 20.115], [3.323, 8.266, 23.672], [4.246, 8.374, 16.678], [0.516, 1.267, 23.615], [7.044, 1.328, 19.945], [9.334, 10.48, 18.833], [1.24, 2.663, 14.764], [0.323, 3.272, 19.391], [2.995, 10.016, 21.86], [8.244, 10.017, 21.863], [5.764, 8.266, 23.625], [4.029, 2.21, 16.242], [4.843, 4.662, 16.922], [1.384, 5.92, 14.911], [2.92, 1.405, 18.128], [1.653, 8.161, 20.069], [8.29, 1.203, 16.057], [3.943, 4.416, 12.86], [1.746, 5.965, 13.042], [0.049, 3.572, 13.597], [7.669, 8.417, 13.673], [0.889, 7.554, 15.225], [1.162, 3.039, 12.244], [3.363, 2.678, 14.129], [2.649, 5.038, 15.638], [9.273, 2.526, 14.196], [6.373, 6.929, 14.575], [0.035, 7.052, 11.953], [6.143, 5.085, 13.263], [6.471, 9.833, 14.722], [9.579, 8.976, 12.507], [7.041, 1.43, 14.266]]}, "structure_after_r2SCAN": {"cell_angstrom": [10.5, 10.5, 29.0], "elements": "O O O Si O Si Si Si Si O O O Si O O Si O O Si O Si O O Si O Si O Si O Si O O O O O Si O O Si O Si O O O O O O Si O O O O O O O Si O Si Si Si Si O Si O O O O O Si O O O O Hf O Hf Hf O O O O O O O O O Hf Hf O O O Hf O Hf O O O O Hf O Hf O O O Hf O Hf Hf O O O O Hf Hf Hf O Hf Hf O Hf O O O Hf Hf Hf O O O Hf O Hf O O O O O O O O Hf O O O O O Ge Dy O O O O Ge Dy O O Dy O O O Dy Dy O O Dy", "tags": "101001111001011111000011000010001111110101010010000100011110101101010100221221221222211121211122222122112111212212211112111122121221112121111222111111111111111111111", "positions_angstrom": [[2.636, 5.176, 10.521], [8.64, 5.703, 7.604], [2.188, 9.823, 9.253], [5.654, 4.928, 6.794], [6.681, 10.021, 8.904], [5.96, 0.936, 9.186], [9.61, 3.985, 10.826], [3.125, 5.501, 12.06], [1.606, 4.805, 9.304], [6.353, 4.644, 8.241], [8.553, 8.902, 7.486], [9.277, 2.42, 10.955], [1.719, 0.686, 8.585], [5.845, 3.128, 14.798], [6.254, 5.717, 11.046], [9.508, 10.205, 11.564], [4.731, 0.707, 10.237], [0.345, 0.526, 11.8], [2.967, 1.622, 6.016], [2.766, 3.223, 5.705], [8.082, 9.222, 8.983], [2.188, 3.916, 8.074], [7.697, 7.717, 9.525], [1.399, 1.654, 11.399], [8.873, 7.211, 5.457], [7.969, 4.474, 8.451], [9.904, 9.843, 5.445], [2.728, 4.519, 6.659], [8.102, 0.5, 12.08], [0.227, 0.651, 5.986], [0.451, 7.987, 6.827], [4.494, 1.259, 5.523], [7.146, 2.954, 12.443], [9.186, 9.881, 9.992], [8.395, 4.626, 9.977], [2.597, 8.278, 9.489], [1.497, 1.723, 9.798], [6.26, 8.223, 11.597], [8.563, 2.838, 6.063], [2.827, 1.224, 12.029], [8.208, 5.837, 6.033], [6.978, 1.895, 9.986], [2.876, 1.287, 7.61], [5.08, 1.282, 12.951], [8.455, 3.114, 7.677], [5.592, 3.574, 5.929], [3.575, 2.59, 18.804], [9.53, 8.482, 6.273], [0.432, 0.506, 7.602], [6.58, 5.996, 5.986], [1.726, 0.815, 5.324], [1.547, 7.731, 10.6], [4.114, 5.325, 6.92], [0.811, 6.047, 8.613], [7.326, 1.817, 5.648], [7.188, 6.984, 10.879], [4.063, 9.47, 12.195], [4.284, 0.519, 11.806], [4.629, 8.135, 11.508], [1.43, 6.865, 7.361], [5.316, 2.796, 16.279], [1.761, 5.754, 6.21], [7.776, 2.003, 11.358], [0.378, 4.02, 9.9], [8.563, 4.352, 5.378], [4.05, 6.823, 12.24], [5.712, 1.647, 7.762], [4.141, 8.143, 9.978], [5.797, 2.002, 6.191], [8.46, 6.856, 11.865], [2.737, 7.598, 7.991], [9.898, 2.016, 5.682], [8.128, 2.349, 21.46], [9.602, 9.348, 22.845], [1.294, 2.551, 17.355], [9.604, 2.348, 22.845], [1.765, 7.598, 21.742], [1.858, 9.139, 17.699], [0.398, 4.096, 23.212], [2.878, 5.848, 21.457], [6.325, 1.869, 17.184], [5.599, 5.85, 21.263], [8.457, 0.599, 23.273], [3.206, 4.098, 23.271], [8.126, 5.851, 21.461], [3.771, 5.629, 18.597], [5.484, 2.283, 19.148], [5.731, 9.276, 19.187], [0.397, 7.599, 23.215], [9.577, 4.309, 19.077], [5.598, 9.348, 21.264], [6.039, 7.902, 15.932], [6.608, 9.376, 17.37], [0.307, 5.818, 19.054], [0.351, 2.347, 21.257], [5.646, 0.598, 23.22], [2.88, 2.348, 21.456], [8.457, 7.6, 23.274], [4.352, 2.347, 22.847], [4.48, 0.312, 18.86], [7.015, 0.599, 21.749], [3.204, 0.599, 23.27], [6.434, 6.499, 17.254], [4.352, 7.924, 19.05], [7.016, 4.099, 21.747], [10.551, 4.867, 14.753], [5.768, 5.931, 18.977], [0.475, 9.199, 19.173], [0.349, 9.347, 21.258], [8.696, 8.132, 15.419], [0.349, 5.849, 21.258], [8.458, 4.101, 23.272], [10.326, 8.57, 16.278], [7.013, 7.6, 21.75], [1.767, 4.096, 21.742], [1.243, 0.626, 19.487], [2.909, 4.096, 17.607], [2.964, 7.384, 17.777], [1.603, 4.156, 19.508], [4.349, 9.348, 22.848], [10.162, 7.448, 18.039], [6.46, 4.065, 19.582], [1.569, 5.738, 17.359], [10.292, 1.696, 15.876], [1.766, 0.599, 21.741], [9.602, 5.849, 22.844], [0.588, -0.052, 15.816], [5.646, 4.098, 23.217], [9.347, 1.923, 17.793], [4.349, 5.847, 22.847], [5.601, 2.347, 21.263], [7.913, 0.45, 17.591], [9.802, 4.689, 12.264], [6.857, 7.567, 19.708], [3.204, 7.598, 23.269], [4.093, 7.812, 16.231], [0.397, 0.599, 23.212], [6.962, 0.662, 19.553], [9.482, 9.774, 18.015], [1.248, 2.473, 14.604], [0.171, 2.653, 19.114], [2.877, 9.348, 21.457], [8.126, 9.349, 21.46], [5.645, 7.598, 23.222], [3.892, 1.979, 16.042], [5.001, 4.027, 17.243], [1.567, 5.701, 15.023], [2.736, 0.744, 17.686], [1.582, 7.491, 19.671], [8.451, 0.674, 15.718], [4.031, 4.306, 12.664], [1.848, 5.803, 13.059], [0.061, 3.5, 13.582], [7.734, 8.338, 13.513], [1.145, 7.375, 15.238], [1.204, 3.047, 12.188], [3.341, 2.639, 13.954], [2.889, 4.618, 15.437], [9.255, 2.47, 14.16], [6.443, 6.719, 14.272], [0.171, 7.015, 12.07], [6.16, 4.892, 13.066], [6.403, 9.61, 14.553], [9.713, 8.956, 12.534], [7.036, 1.261, 14.148]]}, "notes_on_the_results": {"known_limit": "Where our DFT code holds a lanthanide's 4f shell in the core, it uses pslibrary's PAW files with an added f projector. That projector was set by agreement with VASP, so a repeat in VASP isn't wholly independent. "}, "run_times": ["melt and quench of 2 cells with the learned potential PET-MAD, 64 runs (165 atoms): 2,456 to 5,057 s each on 4 vCPUs (AMD EPYC, Intel Xeon).", "r²SCAN relaxation in our DFT code, 128 runs (165 atoms): 150 to 1,393 s each on 16 vCPUs (AMD EPYC, Intel Xeon).", "HSE06 single point in our DFT code, 3 runs (165 atoms): 461 to 1,679 s each on 16 vCPUs (AMD EPYC, Intel Xeon)."]}